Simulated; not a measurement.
{"formula": "Sc9Hf2Zr", "space_group": "P4/mmm", "property": "orbital make-up of the electronic states", "method": {"name": "r²SCAN, with Löwdin's projections of the states", "program": "our DFT code", "known_error": "In our tests on 61 crystals, our DFT code and VASP agreed within 0.05 eV on a centre and 1 point on a share nine times in ten, but another choice of orbitals often changes a share by 10 to 60% of itself, and typically moves a centre by 0.1 eV, or by 0.3 for an early metal's d and 0.7 for a metal's p."}, "notes": ["Our DFT code projects the states on free atoms' orbitals, made orthogonal by Löwdin's method, and our own script averages over energy, so counts and shares are approximate.", "The values leave out spin–orbit coupling.", "The remaining notes are on the crystal's structure and ground state.", "r²SCAN can give a metal moments that are too large, or that the real one lacks, and can choose the wrong order."], "caution": "The crystal's structure or ground state is in some doubt; see the notes after the results.", "values": {"filled_shells": null, "shares_at_the_fermi_level_percent": null}, "structure": {"cell": {"a": 4.683, "c": 13.19}, "sites": [["Sc", "1a", 0, 0, 0], ["Sc", "2e", 0, 0.5, 0.5], ["Sc", "2g", 0, 0, 0.3334], ["Sc", "4i", 0, 0.5, 0.1682], ["Hf", "2h", 0.5, 0.5, 0.3336], ["Zr", "1c", 0.5, 0.5, 0]], "relaxed_in": "r²SCAN", "starting_structure": "a calculated one from the Alexandria database"}, "ground_state": {"method": "r²SCAN", "program": "our DFT code", "energy_above_hull_meV_per_atom": 113, "magnetic_order": "ferrimagnetic", "kind_of_order_is_decided_in_this_method": false}, "notes_on_the_results": {"notes": ["A run for this analysis departs from the ground state's: a moment differs by 0.32 μB. So one of the two isn't converged, or they are in different states. For that reason its figures, which follow, don't count as the crystal's values. Filled states per atom, of the shells that this analysis covers, with their centre, and in brackets their mean energies around the 10% and the 90% mark: Sc 3d, 1.8 electrons at −0.90 eV (−2.15 to −0.16); Hf 5d, 3.2 electrons at −0.94 eV (−2.18 to −0.17); Zr 4d, 3.4 electrons at −0.88 eV (−2.08 to −0.15). Energies are from the Fermi level, and states are counted down to −17 eV. A shell may have gaps between its marks, and a little weight in a distant band can pull either one far out. The d shell of Sc is wide enough to take in part of its neighbours' states, so its count can be too high.", "A run for this analysis departs from the ground state's: a moment differs by 0.32 μB. So one of the two isn't converged, or they are in different states. For that reason its figures, which follow, don't count as the crystal's values. States at the Fermi level, per eV and per atom of each element: Sc 3d 0.700, Hf 5d 1.023 and Zr 4d 1.295. So the states there are 53% Sc 3d, 17% Hf 5d, 11% Zr 4d and 19% in other orbitals. The d shell of Sc is wide enough to take in part of its neighbours' states, so its share can be too high. All the states, of both spins, per eV and atom: 0.995 at the Fermi level. Below it they average 1.699 over 0.3 eV and 1.260 over 1.5 eV, and above it 1.276 and 1.452. Within 1.5 eV of the Fermi level, and averaged over about 0.1 eV, that density is highest (1.75) at +0.95 eV. It is lowest (0.84) at −1.15 eV.", "The remaining notes are on the crystal's structure and ground state.", "In its magnetic order, a distortion shifts atoms by up to 0.02 Å, which is averaged out in the structure that is given."]}, "run_times": {"this_property": ["Our DFT code, r²SCAN single point with density of states, 4 runs (12 atoms, 980-point k-mesh for the density of states, spin-polarised): from 3.1 min (192 k-points) to 12 min (576 k-points) on 16 vCPUs, summing to 26 min."]}}